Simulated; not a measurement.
{"formula": "Tl2Ru2O7", "space_group": "Fd-3m", "property": "a calculation that gave no result", "of": {"calculation": "magnetocrystalline anisotropy", "settings": {"functional": "r2SCAN", "self-consistent": true}}, "method": {"name": "magnetocrystalline anisotropy, for the crystal as relaxed in r²SCAN", "program": "dft"}, "notes": ["The remaining notes are on the crystal's structure and ground state.", "The magnetic orders were compared without spin–orbit coupling, which is strong on Ru, and can change which is lowest.", "r²SCAN can choose the wrong magnetic order, or give one to a crystal that really has none."], "caution": "The crystal's structure or ground state is in some doubt; see the notes after the results.", "structure": {"origin_choice": 2, "cell": {"a": 10.217}, "sites": [["Tl", "16c", 0, 0, 0], ["Ru", "16d", 0.5, 0.5, 0.5], ["O", "8a", 0.125, 0.125, 0.125], ["O", "48f", 0.4244, 0.125, 0.125]], "relaxed_in": "r²SCAN", "starting_structure": "a calculated one from the Materials Project"}, "ground_state": {"method": "r²SCAN", "program": "dft", "energy_above_hull_meV_per_atom": 0, "magnetic_order": "antiferromagnetic", "kind_of_order_is_decided_in_this_method": false}, "notes_on_the_results": {"notes": ["The anisotropy is not settled, since in a self-consistent run the spins cant by 29°, so that the order is no longer collinear. The finest k-mesh has 75 points, with a smearing of 0.05 eV.", "The remaining notes are on the crystal's structure and ground state.", "The magnetic order is undecided, since the states that were compared may fill their orbitals differently.", "In its magnetic order, a distortion shifts atoms by up to 0.03 Å, which is averaged out in the structure that is given.", "Without a U, the gap in r²SCAN of a compound with moments on an open d shell can be several times too narrow."]}, "run_times": {"this_calculation": ["r²SCAN single point with force-theorem magnetic anisotropy, stopped by an error (22 atoms, 75 k-points, spin-polarised): 37 s on 16 vCPUs (AMD EPYC).", "r²SCAN single point (22 atoms, 75 k-points, spin-polarised): 45 s on 4 vCPUs (AMD EPYC).", "pymatgen, Ewald sums of magnetic dipoles: 1 s on 4 vCPUs (AMD EPYC).", "r²SCAN+SOC single point, 3 runs (22 atoms, 75 k-points): 67 s to 15 min each on 16 vCPUs (AMD EPYC), summing to 18 min.", "Together these used 5.1 vCPU-hours."]}}